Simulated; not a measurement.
{"formula": "K4Cu3CdF12", "space_group": "Im-3m", "property": "relaxed structure and formation energy", "method": {"name": "r²SCAN+U (U = 3 eV on Cu)", "program": "dft", "known_error": "On oxides, oxysalts and halides of mono- and divalent Cu in our tests, each left out of the fit of its elements' energies, it missed measured formation enthalpies by 0.02 eV per atom on average. Its competing phases and elements may have used any of our builds. Put on one zero, their energies agreed within 0.13 meV per atom in nine of ten, but about one magnetic run in fifty ended in another state."}, "notes": ["A learned potential took the relaxation's first steps, and DFT finished it. No distortion of lower symmetry was looked for, except any that an order of spins or orbitals brings, so the crystal may be unstable against one.", "The hull is built from a list of measured and predicted phases of these elements, in the same method. Most of those were relaxed by a learned potential and then loosely by DFT, which in a few left the potential's cell as it was.", "The energies of the metals with a U, and of O₂, F₂ and Cl₂, each have a shift that is fitted to measured formation enthalpies.", "A label such as F1 counts that element's sites, in the structure's order.", "The formation energy is relative to bcc K, Cu's fitted energy, hcp Cd and F₂'s fitted energy.", "Our list of phases has no other structure of this formula, so none was compared.", "In our tests on five chlorides and bromides, the gap in r²SCAN with a U was up to 1.5 eV too narrow. We have tested no fluoride, whose gap may be several eV too narrow.", "r²SCAN+U can choose the wrong magnetic order, or give one to a crystal that really has none."], "caution": "Some of these results are doubtful; see the notes after them.", "structure": {"cell": {"a": 8.225}, "sites": [["K", "8c", 0.25, 0.25, 0.25], ["Cu", "6b", 0, 0.5, 0.5], ["Cd", "2a", 0, 0, 0], ["F", "12d", 0.25, 0, 0.5], ["F", "12e", 0.2663, 0, 0]], "relaxed_in": "r²SCAN+U (U = 3 eV on Cu)", "before_relaxation": {"source": "a calculated one from the Alexandria database", "space_group": "Im-3m", "cell": {"a": 8.351}, "sites": [["K", "8c", 0.25, 0.25, 0.25], ["Cu", "6b", 0, 0.5, 0.5], ["Cd", "2a", 0, 0, 0], ["F", "12d", 0.25, 0, 0.5], ["F", "12e", 0.2644, 0, 0]]}}, "values": {"formation_energy_eV_per_atom": -2.462, "energy_above_hull_meV_per_atom": 30, "band_gap_eV": 1.45, "density_g_per_cm3": 4.1, "volume_Å3_per_atom": 13.91, "magnetic_order": "antiferromagnetic", "kind_of_order_is_decided_in_this_method": false, "net_moment_μB_per_formula_unit": 0.0, "dimensions_of_bonding": 3, "is_polar": false, "nearest_neighbours_Å": {"Cu–F": 1.92, "Cd–F": 2.19, "K–F": 2.91}, "neighbours": {"K": "12 F at 2.91 Å [KF₁₂ cuboctahedron]", "Cu": "6 F (2 at 1.92 and 4 at 2.06 Å) [CuF₆ octahedron]", "Cd": "6 F at 2.19 Å [CdF₆ octahedron]", "F1": "2 Cu at 2.06 Å (180° apart) and 4 K at 2.91 Å", "F2": "1 Cu at 1.92 Å, 1 Cd at 2.19 Å (Cu–F–Cd 180°) and 4 K at 2.91 Å"}, "shortest_distances_of_other_pairs_Å": {"K–Cu": 3.56, "K–Cd": 3.56}, "lowest_mixture_of_other_formulas": [{"formula": "KCuF3", "space_group": "I4/mcm", "share_of_atoms": 0.75, "formation_energy_eV_per_atom": -2.417, "structure_is_from": "the Materials Project"}, {"formula": "KCdF3", "space_group": "Pnma", "share_of_atoms": 0.25, "formation_energy_eV_per_atom": -2.719, "structure_is_from": "the Materials Project"}], "energy_above_that_mixture_meV_per_atom": 30}, "notes_on_the_results": {"notes": ["Through its 6 F, Cu shares corners with 4 Cu (Cu–F–Cu 180°) and 2 Cd. Through its 6 F, Cd shares corners with 6 Cu. That count leaves out K.", "The magnetic order is undecided, since the lowest states are too close to rank with confidence.", "Occupations of the d shells' natural orbitals, out of 1 for each spin, with U = 3 eV on Cu: Cu, majority 1.00 × 3, 0.99 × 2 and minority 1.00 × 3, 0.99, 0.18.", "The electrons with a U may settle in several states, and this is the lowest that a search found in this cell.", "Whether the band gap is direct is left open, since the calculated cell, of 40 atoms, is nearly 8 copies of a smaller one, whose bands it folds together."]}, "run_times": {"relaxation_and_ground_state": ["The learned potential PET-MAD, first guess at the structure, which DFT may not use (20 atoms): 20 s on 4 vCPUs (Intel Xeon).", "r²SCAN+U single point, 7 runs: from 12 s (20 atoms, 4×4×4 k-mesh, light settings) to 37 s (40 atoms, 32 k-points, spin-polarised, light settings) on 4 vCPUs (Intel Xeon), summing to 3.0 min.", "r²SCAN+U single point, 5 runs (spin-polarised): from 6 s (40 atoms, 3×3×3 k-mesh, light settings) to 27 s (40 atoms, 32 k-points, light settings) on 16 vCPUs, summing to 75 s.", "r²SCAN+U search for the lowest filling of the orbitals, 2 runs (spin-polarised, light settings): 28 s (40 atoms, 4 k-points) and 83 s (20 atoms, 2×2×2 k-mesh) on 4 vCPUs (Intel Xeon).", "r²SCAN+U relaxation (20 atoms, 4×4×4 k-mesh, spin-polarised, 5 steps): 6 s on 16 vCPUs (AMD EPYC).", "r²SCAN+U single point with band energies, 2 runs (40 atoms, 108 k-points, spin-polarised): 21 s (bands at 19 k-points) and 36 s (bands at 53 k-points) on 16 vCPUs (AMD EPYC).", "Together these used 57 vCPU-minutes."]}}